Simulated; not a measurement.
{"case": "Te in place of Ge or Si at the interface of SiO₂ on Si₀.₇₅Ge₀.₂₅(001)", "method": "The results below are calculated by density functional theory, and not measured. Each follows the name of its functional. The learned potential PET-MAD relaxed 333 starting structures. From its lowest, undistorted sites and displacements of the best, r²SCAN in our DFT code (PAW, 500 eV, Gaussian smearing of 0.1 eV) relaxed 39 to 0.02 eV/Å on a shifted 3×3 k-mesh, and gave the listed sites' values on 5×5. The slab has a dipole correction. Its two ends are held, at the distance that PET-MAD's relaxation or else the clean cell gave, unless r²SCAN's stress across it was over 0.3 GPa and so reset that. HSE06, also in our DFT code, ran on the whole cell at r²SCAN's structures. Its value is its difference from r²SCAN on 3×3, added to r²SCAN's. Taking that on 2×2 instead moves the energies and shifts that are given by up to 0.01 eV. For the lower density, only each region's lowest site, and any undistorted rival of a distorted one, were relaxed again by r²SCAN in a wider cell, with spin where they had it and values on 3×3. The meshes leave a change of under about 0.03 eV between the densities unresolved. A site has spin only where a moment is given. Nothing has spin–orbit coupling.", "check_against_measurements": "This method failed its check against measurements: at Si/SiO₂, r²SCAN missed six segregation energies from silicon's interior by 0.46 eV (root mean square), binding all five donors and acceptors 0.4 to 0.5 eV too weakly, and HSE06 did no better. Four energies that involve the oxide's interior put the dopant 2.5 to 4.6 eV too high there, and five potential steps missed measured changes in the band offset, mostly at unknown densities of dopant, by 1.06 eV, against 0.64 eV for guessing no change. No measurement tested the offsets themselves, which site is lowest, or any interface but SiO₂ on Si and on SiC.", "numerical_checks": "In 13 cases at insulators, r²SCAN single points in VASP came within 0.06 eV of our DFT code's for one segregation energy each and any shift, and a finer k-mesh moved those by up to 0.03 eV. A longer search found one lower site for that energy, of N by 0.18 eV, and a form of Se in Si that only a dense sheet can take.", "limits": "This is one ordered interface at 0 K, with one dopant atom in each cell. It has no steps, dislocations, vacancies, clusters or second phases, which can dominate a real sample, and nothing tests whether so much of the dopant would dissolve.", "interface": "Calculated figures here are r²SCAN's, unless another method is named. The slab has 29 Å of Si₀.₇₅Ge₀.₂₅(001), at r²SCAN's lattice constant (a = 5.495 Å), under 17 Å of SiO₂. The Si₀.₇₅Ge₀.₂₅ is an ordered stand-in for the random alloy, in which every atom has one Ge and three Si neighbours. Its planes come in pairs, alternately of pure Si and half Ge, and it ends in one plane of pure Si, so no Ge bonds to O. The oxide is one small network of SiO₄ tetrahedra, of about 2.2 g/cm³ on average, which stands in for the glass but repeats with the cell. The middle of its widest cage is about 3.0 Å from the nearest atom. No bond dangles, and hydrogen closes both outer faces. The cell has four Si atoms that bond both to O and to the semiconductor, with which they are counted. They lie in one plane, and each has two O neighbours. Two O atoms each bridge two of them. It is from 144 networks that were annealed by switching bonds under a model of springs. Of the denser ones, the learned potential PET-MAD picked and annealed four of low energy, and r²SCAN's energies chose among those. A real interface has many local structures, and this is only one. It was relaxed in r²SCAN with its top free, and its outer atoms at both ends are held from then on. Two dozen coolings of 3 ps with PET-MAD, which began at 700 to 1900 K, all returned to it.", "definitions": "The segregation energy is that of the cell with Te on the lowest site found at the interface, less that with it on the lowest found in one side's interior, both in place of Ge or Si. It is negative where the dopant prefers the interface, which reaches from about 3.9 Å under the boundary to 2.7 Å over it. The boundary is the height at which Si₀.₇₅Ge₀.₂₅, below, meets SiO₂. The energies in sites count from that lowest site at the interface. Every cell is neutral and has one dopant, so in an interior too the dopants form a sheet. Its carriers can pass to the other side, 1 to 2 nm away, so that reference isn't a bulk crystal's at a set Fermi level. The shift, or potential step, is the rise that the dopant gives to the bands of SiO₂ against those of Si₀.₇₅Ge₀.₂₅, from the electrostatic potential at each side's deep atoms. Te was also tried in place of O or as an interstitial, with DFT only where the potential put that near the lowest. Sites that replace different atoms are compared at the chemical potentials that the crystals Si, Ge and SiO₂ set, which is the oxygen-poor limit, with silica or germania in the quartz form.", "warnings": ["Some of these results are doubtful; see the notes after them."], "dopant_density_in_1e14_per_cm2": 1.66, "segregation_energy_eV": {"from the interior of Si₀.₇₅Ge₀.₂₅": {"r2SCAN": null, "HSE06": null}, "from the interior of SiO₂": {"r2SCAN": null, "HSE06": null}}, "potential_step_eV": {"r2SCAN": null, "HSE06": null}, "lowest_site_at_the_interface": {"relaxed_in": "r2SCAN", "place": "the third atomic layer of Si₀.₇₅Ge₀.₂₅", "sort": "in place of Ge", "height_over_the_boundary_A": -3.2, "neighbours": "2 Si at 2.51 to 2.55 Å", "replaces_atom": 11, "an_atom_beside_it_bonds_to_one_beside_its_copy_in_the_next_cell": true, "largest_move_of_another_atom_A": 0.9}, "partition_energy_eV": {"inside SiO₂ less inside Si₀.₇₅Ge₀.₂₅": {"r2SCAN": null, "HSE06": null}}, "at_a_lower_density_in_r2SCAN": {"dopant_density_in_1e14_per_cm2": 0.83, "segregation_energy_eV": {"from the interior of Si₀.₇₅Ge₀.₂₅": -0.22, "from the interior of SiO₂": null}, "potential_step_eV": 0.13, "neighbours_at_the_interface": "3 Si at 2.59 to 2.64 Å"}, "over_all_sorts_of_site_in_r2SCAN": {"lowest_sort": {"at the interface": "in place of O"}, "segregation_energy_eV": {}, "potential_step_eV": -0.1}, "sites": [{"relaxed_in": "r2SCAN", "place": "the interior of Si₀.₇₅Ge₀.₂₅", "sort": "in place of Ge", "height_over_the_boundary_A": -12.8, "neighbours": "1 Si at 2.52 Å and 1 Ge at 2.61 Å", "replaces_atom": 37, "an_atom_beside_it_bonds_to_one_beside_its_copy_in_the_next_cell": true, "largest_move_of_another_atom_A": 0.8, "counts_as_the_interface": false, "energy_eV": {"r2SCAN": 0.58}, "raises_the_upper_ends_levels_against_the_lowers_by_eV": {"r2SCAN": 0.3}}, {"relaxed_in": "r2SCAN", "place": "the interior of Si₀.₇₅Ge₀.₂₅", "sort": "in place of Si", "height_over_the_boundary_A": -11.4, "neighbours": "1 Si at 2.52 Å and 1 Ge at 2.61 Å", "replaces_atom": 36, "an_atom_beside_it_bonds_to_one_beside_its_copy_in_the_next_cell": true, "largest_move_of_another_atom_A": 0.8, "counts_as_the_interface": false, "energy_eV": {"r2SCAN": 0.57, "HSE06": 0.52}, "raises_the_upper_ends_levels_against_the_lowers_by_eV": {"r2SCAN": 0.26}}, {"relaxed_in": "r2SCAN", "place": "the sixth atomic layer of Si₀.₇₅Ge₀.₂₅", "sort": "in place of Si", "height_over_the_boundary_A": -7.3, "neighbours": "2 Si at 2.53 Å", "replaces_atom": 22, "an_atom_beside_it_bonds_to_one_beside_its_copy_in_the_next_cell": true, "largest_move_of_another_atom_A": 0.8, "counts_as_the_interface": false, "energy_eV": {"r2SCAN": 0.53}, "raises_the_upper_ends_levels_against_the_lowers_by_eV": {"r2SCAN": -0.26}}, {"relaxed_in": "r2SCAN", "place": "the third atomic layer of Si₀.₇₅Ge₀.₂₅", "sort": "in place of Si", "height_over_the_boundary_A": -3.3, "neighbours": "2 Si at 2.51 to 2.54 Å", "replaces_atom": 12, "an_atom_beside_it_bonds_to_one_beside_its_copy_in_the_next_cell": true, "largest_move_of_another_atom_A": 1.0, "counts_as_the_interface": true, "energy_eV": {"r2SCAN": 0.15, "HSE06": 0.14}, "potential_step_eV": {"r2SCAN": null, "HSE06": null}}, {"relaxed_in": "r2SCAN", "place": "the third atomic layer of Si₀.₇₅Ge₀.₂₅", "sort": "in place of Ge", "height_over_the_boundary_A": -3.2, "neighbours": "2 Si at 2.51 to 2.55 Å", "replaces_atom": 11, "an_atom_beside_it_bonds_to_one_beside_its_copy_in_the_next_cell": true, "largest_move_of_another_atom_A": 0.9, "counts_as_the_interface": true, "energy_eV": {"r2SCAN": 0.0, "HSE06": 0.0}, "potential_step_eV": {"r2SCAN": null, "HSE06": null}}, {"relaxed_in": "r2SCAN", "place": "the third atomic layer of Si₀.₇₅Ge₀.₂₅", "sort": "in place of Ge", "height_over_the_boundary_A": -3.2, "neighbours": "2 Si at 2.52 to 2.55 Å", "replaces_atom": 9, "an_atom_beside_it_bonds_to_one_beside_its_copy_in_the_next_cell": true, "largest_move_of_another_atom_A": 1.0, "counts_as_the_interface": true, "energy_eV": {"r2SCAN": 0.33}, "potential_step_eV": {"r2SCAN": null}}, {"relaxed_in": "r2SCAN", "place": "the second atomic layer of Si₀.₇₅Ge₀.₂₅", "sort": "in place of Si", "height_over_the_boundary_A": -1.9, "neighbours": "2 Si at 2.48 to 2.49 Å", "replaces_atom": 8, "an_atom_beside_it_bonds_to_one_beside_its_copy_in_the_next_cell": true, "largest_move_of_another_atom_A": 0.8, "counts_as_the_interface": true, "energy_eV": {"r2SCAN": 0.41}, "potential_step_eV": {"r2SCAN": null}}, {"relaxed_in": "r2SCAN", "place": "the first atomic layer of Si₀.₇₅Ge₀.₂₅", "sort": "in place of Si", "height_over_the_boundary_A": -0.6, "neighbours": "1 O at 1.94 Å, 1 Si at 2.58 Å and 1 Ge at 2.66 Å", "replaces_atom": 1, "moved_off_that_site_A": 1.2, "counts_as_the_interface": true, "energy_eV": {"r2SCAN": 2.68}, "potential_step_eV": {"r2SCAN": 0.32}}, {"relaxed_in": "r2SCAN", "place": "the interface", "sort": "in place of O", "height_over_the_boundary_A": 1.0, "neighbours": "2 Si at 2.45 to 2.47 Å", "replaces_atom": 142, "moved_off_that_site_A": 1.0, "largest_move_of_another_atom_A": 0.7, "counts_as_the_interface": true, "energy_eV": {"r2SCAN": -0.85, "HSE06": -0.81}, "potential_step_eV": {"r2SCAN": -0.1, "HSE06": -0.1}}, {"relaxed_in": "r2SCAN", "place": "the interface", "sort": "in place of O", "height_over_the_boundary_A": 1.2, "neighbours": "2 Si at 2.44 to 2.46 Å", "replaces_atom": 158, "moved_off_that_site_A": 1.0, "counts_as_the_interface": true, "energy_eV": {"r2SCAN": -0.71}, "potential_step_eV": {"r2SCAN": -0.03}}, {"relaxed_in": "r2SCAN", "place": "the interior of SiO₂", "sort": "in place of Si", "height_over_the_boundary_A": 7.0, "neighbours": "4 O at 1.89 to 2.04 Å", "replaces_atom": 103, "moved_off_that_site_A": 0.6, "largest_move_of_another_atom_A": 0.9, "counts_as_the_interface": false, "energy_eV": {"r2SCAN": 5.54}, "raises_the_upper_ends_levels_against_the_lowers_by_eV": {"r2SCAN": 0.2}}, {"relaxed_in": "r2SCAN", "place": "the interior of SiO₂", "sort": "in place of Si", "height_over_the_boundary_A": 8.7, "neighbours": "4 O at 1.89 to 2.01 Å", "replaces_atom": 102, "moved_off_that_site_A": 0.7, "largest_move_of_another_atom_A": 0.9, "counts_as_the_interface": false, "energy_eV": {"r2SCAN": 5.49, "HSE06": 5.48}, "raises_the_upper_ends_levels_against_the_lowers_by_eV": {"r2SCAN": 0.42}}, {"relaxed_in": "r2SCAN", "place": "the interior of SiO₂", "sort": "in place of O", "height_over_the_boundary_A": 9.1, "neighbours": "2 Si at 2.44 to 2.47 Å", "replaces_atom": 146, "moved_off_that_site_A": 1.3, "largest_move_of_another_atom_A": 0.6, "counts_as_the_interface": false, "energy_eV": {"r2SCAN": -0.88}}], "change_in_an_electrons_potential_energy": {"about": "In r²SCAN, with the dopant on that lowest site: the median over the other atoms in slices of 4 Å, against the deep atoms of Si₀.₇₅Ge₀.₂₅.", "height_over_the_boundary_A": [-29, -27, -22, -18, -14, -10, -6, -2, 2, 6, 10, 14, 17], "eV": [0.0, 0.0, 0.0, 0.0, 0.0, 0.0, -0.02, 0.06, 0.14, 0.13, 0.13, 0.13, 0.13]}, "why_null": ["For r²SCAN's segregation energy from Si₀.₇₅Ge₀.₂₅, HSE06's segregation energy from Si₀.₇₅Ge₀.₂₅, r²SCAN's shift, HSE06's shift and a shift in sites: a site's form may exist only in a dense sheet, and no wider cell bore it out.", "For r²SCAN's segregation energy from SiO₂, HSE06's segregation energy from SiO₂, r²SCAN's partition energy, HSE06's partition energy and the lower density's energy from SiO₂: such values for the interior of SiO₂ missed measurements by 2.5 eV or more, so the calculated energies in the oxide are given only in sites."], "structures": {"about": "Cartesian positions in Å, both relaxed in r²SCAN. The doped one has the lowest site at the interface, and began from PET-MAD's relaxed structure. Atoms count from 1.", "cell": [[7.7711, 0.0, 0.0], [0.0, 7.7711, 0.0], [0.0, 0.0, 60.6034]], "boundary_z": 36.75, "held_atoms": [81, 82, 83, 84, 85, 86, 87, 88, 89, 90, 91, 92, 93, 94, 95, 96, 97, 98, 105, 108, 119, 120, 121, 122, 143, 144, 148, 149, 162], "clean": ["Si 6.078 1.898 36.127", "Si 5.504 5.897 36.236", "Si 1.533 2.021 36.239", "Si 2.359 5.740 36.272", "Ge 5.836 3.930 34.938", "Si 5.748 7.756 34.843", "Ge 1.997 7.765 35.046", "Si 1.937 3.900 34.893", "Ge 3.876 3.869 33.500", "Si 3.837 0.013 33.499", "Ge 0.017 7.734 33.572", "Si 0.004 3.924 33.527", "Si 3.872 1.922 32.124", "Si 3.852 5.846 32.146", "Si 0.005 1.953 32.203", "Si 7.770 5.821 32.138", "Si 5.842 1.911 30.825", "Si 5.811 5.859 30.816", "Si 1.918 1.970 30.807", "Si 1.929 5.806 30.785", "Ge 5.847 3.883 29.454", "Si 5.804 0.002 29.433", "Ge 1.953 0.007 29.431", "Si 1.906 3.882 29.422", "Ge 3.862 3.880 28.041", "Si 3.898 0.006 28.034", "Ge 7.741 7.770 28.027", "Si 0.003 3.886 28.028", "Si 3.880 1.925 26.657", "Si 3.880 5.846 26.668", "Si 7.759 1.962 26.656", "Si 7.761 5.809 26.655", "Si 5.819 1.923 25.308", "Si 5.818 5.848 25.312", "Si 1.935 1.964 25.314", "Si 1.938 5.807 25.317", "Ge 5.842 3.887 23.938", "Si 5.800 -0.001 23.937", "Ge 1.959 -0.001 23.943", "Si 1.917 3.886 23.939", "Ge 3.857 3.885 22.535", "Si 3.897 0.000 22.536", "Ge 7.744 7.770 22.538", "Si 0.013 3.886 22.538", "Si 3.879 1.923 21.163", "Si 3.879 5.848 21.163", "Si 7.766 1.962 21.165", "Si 7.766 5.809 21.164", "Si 5.823 1.923 19.818", "Si 5.823 5.847 19.818", "Si 1.937 1.962 19.817", "Si 1.937 5.809 19.816", "Ge 5.845 3.885 18.445", "Si 5.805 0.000 18.445", "Ge 1.959 0.000 18.444", "Si 1.919 3.885 18.444", "Ge 3.860 3.885 17.041", "Si 3.902 0.000 17.043", "Ge 7.745 0.000 17.041", "Si 0.016 3.885 17.043", "Si 3.882 1.923 15.669", "Si 3.882 5.848 15.670", "Si 7.768 1.963 15.669", "Si 7.768 5.808 15.669", "Si 5.825 1.925 14.323", "Si 5.825 5.846 14.323", "Si 1.940 1.960 14.323", "Si 1.940 5.811 14.323", "Ge 5.845 3.886 12.947", "Si 5.808 0.000 12.954", "Ge 1.960 0.000 12.947", "Si 1.923 3.885 12.955", "Ge 3.858 3.886 11.545", "Si 3.908 0.000 11.554", "Ge 7.743 0.000 11.545", "Si 0.022 3.886 11.554", "Si 3.885 1.919 10.178", "Si 3.885 5.852 10.178", "Si 7.771 1.967 10.179", "Si 7.771 5.805 10.179", "Si 5.828 1.943 8.837", "Si 5.828 5.828 8.837", "Si 1.943 1.943 8.837", "Si 1.943 5.828 8.837", "Ge 5.828 3.886 7.463", "Si 5.828 0.000 7.463", "Ge 1.943 0.000 7.463", "Si 1.943 3.886 7.463", "H 4.639 3.886 6.500", "H 7.017 3.886 6.500", "H 6.982 0.000 6.528", "H 4.674 0.000 6.528", "H 3.132 0.000 6.500", "H 0.754 0.000 6.500", "H 0.789 3.886 6.528", "H 3.097 3.886 6.528", "Si 1.679 1.050 52.481", "Si 4.828 1.709 52.430", "Si 5.708 2.618 49.634", "Si 2.192 5.309 46.961", "Si 3.246 2.500 47.759", "Si 3.583 0.050 45.852", "Si 0.408 5.369 44.372", "Si 7.330 2.585 43.674", "Si 5.673 6.697 53.103", "Si 6.471 5.452 39.114", "Si 0.848 1.687 49.644", "Si 0.660 5.864 52.518", "Si 1.592 6.128 39.198", "Si 4.865 2.544 41.708", "Si 6.780 0.115 45.520", "Si 2.473 6.893 43.010", "Si 6.314 5.527 50.450", "Si 2.009 1.757 41.981", "Si 6.105 2.251 39.030", "Si 1.358 1.457 39.128", "Si 4.096 5.524 40.944", "Si 0.080 6.860 48.335", "H 1.034 1.482 53.723", "H 5.145 3.003 53.045", "H 1.519 4.835 53.103", "H 4.683 6.057 53.972", "O 3.940 5.775 36.702", "O 4.717 2.308 48.401", "O 1.003 2.541 42.951", "O 2.837 7.581 44.433", "O 5.131 1.861 40.260", "O 1.892 7.709 39.144", "O 7.511 1.467 39.168", "O 3.085 1.431 46.548", "O 4.602 4.114 41.515", "O 1.657 0.186 42.106", "O 6.360 3.845 39.051", "O 3.552 1.943 42.427", "O 3.183 6.577 46.803", "O 2.723 5.399 40.089", "O 7.180 4.125 44.143", "O 6.387 6.038 37.602", "O 1.572 5.553 37.682", "O 1.473 5.628 43.175", "O 5.177 0.104 45.642", "O 5.400 1.847 37.623", "O 7.171 6.200 53.504", "O 1.528 7.214 52.289", "O 1.319 5.033 45.647", "O 7.261 1.541 44.912", "O 7.687 1.903 36.373", "O 5.601 0.539 53.247", "O 3.244 1.429 52.516", "O 1.869 2.241 40.446", "O 3.824 6.472 42.227", "O 2.107 2.334 48.888", "O 0.114 5.846 39.786", "O 5.560 4.151 50.108", "O 0.990 1.846 51.244", "O 6.501 6.344 49.065", "O 0.839 0.116 49.308", "O 1.996 2.160 37.808", "O 0.016 5.309 51.121", "O 6.138 2.252 42.645", "O 7.269 6.691 44.551", "O 5.406 6.317 51.535", "O 7.231 2.360 49.160", "O 7.463 7.628 46.965", "O 3.104 4.016 47.231", "O 1.102 5.622 48.117", "O 5.280 6.094 40.001", "O 5.322 1.673 50.885"], "doped": ["Si 6.138 1.907 36.090", "Si 5.464 5.734 36.274", "Si 1.574 2.021 36.211", "Si 2.457 5.641 36.322", "Ge 5.909 3.899 34.804", "Si 5.169 7.788 35.196", "Ge 2.777 7.866 35.516", "Si 1.910 3.902 34.805", "Ge 3.880 3.832 33.431", "Si 3.786 -0.034 33.354", "Te 0.035 7.668 33.421", "Si 0.030 3.891 33.365", "Si 3.856 1.895 32.024", "Si 3.831 5.788 32.030", "Si -0.011 1.972 31.944", "Si 7.744 5.705 31.851", "Si 5.786 1.889 30.647", "Si 5.747 5.797 30.621", "Si 1.944 1.942 30.626", "Si 1.950 5.744 30.592", "Ge 5.809 3.838 29.243", "Si 5.781 -0.035 29.264", "Ge 1.957 -0.033 29.261", "Si 1.910 3.836 29.214", "Ge 3.846 3.837 27.813", "Si 3.889 -0.030 27.844", "Ge 7.731 7.735 27.863", "Si -0.012 3.846 27.842", "Si 3.868 1.879 26.449", "Si 3.870 5.817 26.465", "Si 7.748 1.920 26.472", "Si 7.750 5.778 26.476", "Si 5.814 1.885 25.111", "Si 5.813 5.820 25.118", "Si 1.918 1.925 25.116", "Si 1.923 5.779 25.123", "Ge 5.837 3.855 23.745", "Si 5.795 -0.034 23.734", "Ge 1.944 -0.034 23.740", "Si 1.905 3.855 23.746", "Ge 3.849 3.859 22.342", "Si 3.888 -0.029 22.337", "Ge 7.735 7.742 22.330", "Si 0.005 3.859 22.338", "Si 3.872 1.898 20.964", "Si 3.872 5.820 20.962", "Si 7.759 1.937 20.961", "Si 7.759 5.781 20.958", "Si 5.815 1.902 19.614", "Si 5.815 5.824 19.612", "Si 1.931 1.940 19.613", "Si 1.931 5.785 19.611", "Ge 5.838 3.864 18.236", "Si 5.799 -0.021 18.238", "Ge 1.954 -0.021 18.237", "Si 1.914 3.864 18.235", "Ge 3.854 3.868 16.829", "Si 3.897 -0.017 16.833", "Ge 7.740 -0.017 16.832", "Si 0.011 3.868 16.833", "Si 3.879 1.907 15.456", "Si 3.879 5.833 15.456", "Si 7.764 1.947 15.457", "Si 7.764 5.793 15.457", "Si 5.822 1.913 14.108", "Si 5.822 5.834 14.108", "Si 1.936 1.948 14.108", "Si 1.936 5.799 14.108", "Ge 5.843 3.875 12.729", "Si 5.806 -0.011 12.736", "Ge 1.957 -0.011 12.729", "Si 1.920 3.875 12.737", "Ge 3.856 3.879 11.325", "Si 3.906 -0.006 11.334", "Ge 7.741 -0.006 11.324", "Si 0.020 3.879 11.334", "Si 3.885 1.914 9.956", "Si 3.885 5.847 9.956", "Si 7.771 1.962 9.955", "Si 7.771 5.799 9.955", "Si 5.828 1.943 8.610", "Si 5.828 5.828 8.610", "Si 1.943 1.943 8.610", "Si 1.943 5.828 8.610", "Ge 5.828 3.886 7.236", "Si 5.828 0.000 7.236", "Ge 1.943 0.000 7.236", "Si 1.943 3.886 7.236", "H 4.639 3.886 6.273", "H 7.017 3.886 6.273", "H 6.982 0.000 6.302", "H 4.674 0.000 6.302", "H 3.132 0.000 6.273", "H 0.754 0.000 6.273", "H 0.789 3.886 6.302", "H 3.097 3.886 6.302", "Si 1.679 1.050 52.481", "Si 4.828 1.709 52.430", "Si 5.706 2.622 49.633", "Si 2.187 5.316 46.952", "Si 3.242 2.511 47.761", "Si 3.571 0.064 45.845", "Si 0.407 5.377 44.363", "Si 7.331 2.591 43.658", "Si 5.673 6.697 53.103", "Si 6.529 5.482 39.169", "Si 0.847 1.692 49.643", "Si 0.660 5.864 52.518", "Si 1.629 6.216 39.175", "Si 4.864 2.562 41.688", "Si 6.768 0.122 45.510", "Si 2.473 6.909 43.005", "Si 6.315 5.531 50.448", "Si 2.018 1.766 41.967", "Si 6.183 2.317 39.072", "Si 1.370 1.512 39.107", "Si 4.110 5.559 40.954", "Si 0.073 6.870 48.327", "H 1.034 1.482 53.723", "H 5.145 3.003 53.045", "H 1.519 4.835 53.103", "H 4.683 6.057 53.972", "O 3.985 5.209 36.772", "O 4.715 2.313 48.400", "O 1.012 2.535 42.950", "O 2.811 7.609 44.429", "O 5.133 1.895 40.229", "O 1.979 7.789 39.042", "O 7.526 1.425 39.179", "O 3.075 1.441 46.550", "O 4.573 4.128 41.509", "O 1.674 0.190 42.069", "O 6.555 3.873 39.275", "O 3.562 1.943 42.412", "O 3.176 6.585 46.791", "O 2.740 5.488 40.091", "O 7.183 4.131 44.126", "O 6.386 5.910 37.609", "O 1.583 5.562 37.692", "O 1.471 5.646 43.166", "O 5.163 0.113 45.627", "O 5.539 2.093 37.606", "O 7.171 6.200 53.504", "O 1.528 7.214 52.289", "O 1.319 5.033 45.635", "O 7.248 1.547 44.897", "O 7.752 1.664 36.182", "O 5.601 0.539 53.247", "O 3.244 1.429 52.516", "O 1.875 2.274 40.439", "O 3.844 6.488 42.255", "O 2.106 2.347 48.893", "O 0.146 6.029 39.781", "O 5.560 4.156 50.104", "O 0.987 1.845 51.245", "O 6.499 6.353 49.065", "O 0.841 0.123 49.297", "O 1.888 2.322 37.798", "O 0.016 5.311 51.119", "O 6.146 2.270 42.616", "O 7.262 6.694 44.548", "O 5.406 6.317 51.535", "O 7.230 2.364 49.159", "O 7.447 7.641 46.959", "O 3.102 4.027 47.233", "O 1.092 5.630 48.103", "O 5.311 6.116 40.026", "O 5.322 1.676 50.884"]}, "notes_on_the_results": {"warnings": ["At the interface r²SCAN puts Te 0.85 eV lower in place of O, so the main values aren't those of its lowest site.", "On one or more of the main sites, an atom beside Te bonds to one beside its copy in the next cell. A lone dopant may not be able to take that form, so any values at the lower density are the better guide."]}, "run_times": ["r²SCAN relaxation in our DFT code, 77 runs (168 to 336 atoms): 110 to 688 s each on 16 vCPUs (AMD EPYC, Intel Xeon).", "search of the dopant's sites with the learned potential PET-MAD (168 atoms): 968 s on 16 vCPUs (AMD EPYC).", "r²SCAN single point in our DFT code, 35 runs (2 to 336 atoms): 8 to 291 s each on 16 vCPUs (AMD EPYC).", "HSE06 single point in our DFT code, 6 runs (168 atoms): 165 to 214 s each on 32 vCPUs (AMD EPYC).", "HSE06 single point in our DFT code, 9 runs (2 to 168 atoms): 9 to 164 s each on 16 vCPUs (AMD EPYC).", "r²SCAN single point in our DFT code, 3 runs (336 atoms): 210 to 233 s each on 32 vCPUs (AMD EPYC).", "r²SCAN band edges of a bulk crystal in our DFT code, 2 runs (8 atoms): 6 to 10 s each on 16 vCPUs (AMD EPYC).", "HSE06 band edges of a bulk crystal in our DFT code (8 atoms): 12 s on 16 vCPUs (AMD EPYC)."]}